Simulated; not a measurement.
{"material": "amorphous Ga₆₅Zn₃₅ oxide", "nominal_atomic_percent": {"Ga": 27.96, "O": 56.99, "Zn": 15.05}, "how_its_cells_were_made": "The learned potential PET-MAD-S 1.6 cooled 6 melts of about 100 atoms (starting temperature 2700 to 3100 K) at 60 to 68 K/ps, with its pressure corrected to DFT's, to 45% of their starting temperature, and then to 300 K in a few ps. VASP, in r²SCAN+rVV10 without spin, then relaxed each glass's atoms and volume at 0 K. Springs kept the hot anions from pairing. So fast a quench leaves more disorder than a real glass has, and the composition may really crystallise or unmix.", "cell": "Number 1 of 6. One cell's values scatter about the glass's.", "atoms_in_the_cell": {"Ga": 28, "O": 57, "Zn": 15}, "structure": {"method": "A learned potential's quench, last relaxed in r²SCAN+rVV10 by our DFT code.", "cubic_cell_side_angstrom": 10.709, "positions_angstrom": {"Ga": [[5.68, 4.83, 4.99], [9.61, 0.78, 7.16], [0.31, 9.08, 6.01], [7.54, 5.27, 9.12], [5.97, 2.66, 0.35], [2.73, 7.48, 6.19], [3.0, 3.76, 5.05], [2.37, 9.91, 1.12], [2.35, 6.68, 0.98], [3.21, 3.53, 10.41], [4.23, 4.56, 2.6], [7.65, 2.98, 7.07], [4.06, 0.51, 9.45], [9.89, 10.27, 10.66], [0.63, 4.58, 1.63], [8.66, 8.29, 8.14], [8.2, 4.79, 1.41], [1.48, 7.5, 3.61], [10.48, 6.2, 6.31], [9.57, 9.61, 3.2], [1.5, 3.91, 7.87], [6.61, 9.91, 4.29], [1.17, 1.34, 9.63], [2.16, 1.99, 2.24], [10.55, 5.91, 9.6], [6.52, 10.55, 7.34], [5.7, 8.49, 9.59], [9.67, 1.91, 2.35]], "O": [[9.46, 9.18, 1.41], [1.24, 7.01, 10.15], [5.33, 10.1, 8.69], [9.41, 5.55, 5.04], [0.56, 2.93, 2.42], [7.2, 4.11, 5.73], [7.64, 3.35, 0.34], [6.83, 7.88, 8.2], [8.35, 6.33, 2.39], [5.19, 9.38, 3.16], [2.58, 0.95, 8.44], [1.35, 6.54, 5.37], [1.73, 3.15, 6.22], [4.82, 2.2, 9.65], [2.21, 4.78, 0.66], [3.82, 5.32, 4.41], [9.13, 2.28, 6.24], [6.64, 1.02, 4.42], [4.39, 7.23, 9.98], [7.22, 5.97, 0.13], [8.58, 3.35, 2.85], [8.3, 10.17, 7.42], [8.41, 3.72, 8.56], [9.97, 4.84, 0.4], [3.2, 4.21, 8.66], [8.97, 6.44, 8.82], [5.88, 9.53, 5.95], [5.9, 4.88, 8.42], [9.58, 0.64, 3.58], [3.96, 10.15, 0.23], [1.7, 8.64, 7.22], [0.54, 5.47, 7.85], [6.29, 1.7, 7.28], [9.72, 7.9, 6.63], [2.28, 0.24, 2.64], [0.72, 3.13, 9.32], [10.12, 0.93, 8.94], [0.25, 8.78, 4.16], [3.17, 3.12, 3.25], [6.66, 8.89, 0.39], [4.61, 3.44, 5.98], [8.05, 8.82, 3.93], [3.49, 0.79, 5.32], [9.71, 1.31, 0.62], [4.72, 4.04, 0.75], [1.12, 6.11, 2.48], [1.13, 10.25, 10.47], [6.18, 6.68, 4.78], [5.93, 4.14, 3.23], [3.07, 8.24, 4.49], [4.13, 6.36, 1.97], [0.37, 0.16, 6.28], [4.2, 6.86, 6.94], [2.43, 1.97, 0.38], [6.01, 1.34, 1.59], [2.2, 8.29, 1.89], [9.83, 8.91, 9.4]], "Zn": [[6.77, 2.37, 3.08], [4.95, 3.24, 7.92], [8.12, 6.8, 4.23], [5.18, 1.61, 5.48], [8.04, 7.78, 1.17], [8.91, 3.73, 4.77], [5.61, 10.19, 1.4], [1.06, 8.64, 9.08], [5.9, 7.64, 6.48], [2.08, 1.04, 6.52], [4.7, 7.43, 3.57], [5.38, 6.08, 0.51], [4.25, 5.92, 8.57], [9.37, 2.7, 9.9], [3.49, 10.13, 4.02]]}}, "density": {"method": "The volume that VASP's r²SCAN+rVV10 gave after the learned potential's quench.", "known_error": "It was 4% from the measured density (root mean square) in 45 oxide glasses and dense films.", "g_per_cm3": 5.2}, "thermal_conductivity": {"method": "Calculated by the harmonic theory of Allen and Feldman, in r²SCAN+rVV10 without spin, by our plane-wave PAW DFT code. That relaxed the cell's atoms again at its volume, to 0.003 eV/Å, and found its force constants by perturbation theory, at 500 eV and Γ. They were interpolated to 4×4×4 wavevectors, with the long-ranged forces of the Born charges. A mode's diffusivity sums its couplings to the others by the heat flux, and we gave that sum's delta function a Gaussian's standard deviation of 1 meV, which is four spacings of the lower half of the modes. The modes have Bose–Einstein statistics, and the structure is frozen at every temperature. Anharmonicity, the long free paths of sound waves, any electrons' heat and a film's interfaces are left out.", "known_error": "It usually reads low, and it failed its check on films. For about 55 bulk oxide glasses at room temperature, it gave a median 0.8 of the measured value, and 0.65 to 1.1 for eight in ten. About a quarter of those were measured as diffusivities, which we multiplied by our own heat capacities. For 19 oxide and nitride films the median was 0.8 too, but that range was 0.5 to 1.6, and it predicted the changes between one laboratory's films no better than assuming none. In–Zn and In–Ga–Zn oxides read 0.45 to 0.75, and no oxide of Hf or Zr could be checked. Other temperatures are nearly unchecked, and the cold values can be much lower still, as Si₃N₄'s was at 100 K.", "at_300_k_w_per_m_k": 0.827, "along_x_y_and_z_at_300_k_w_per_m_k": [0.754, 0.874, 0.854], "by_temperature_w_per_m_k": {"100 K": 0.492, "150 K": 0.632, "200 K": 0.723, "250 K": 0.784, "300 K": 0.827, "400 K": 0.88, "500 K": 0.91, "600 K": 0.927}}, "dielectric_response": {"method": "Perturbation theory in r²SCAN+rVV10 by our DFT code, on a shifted 2×2×2 mesh, with the ions' part from the harmonic modes at Γ. One soft mode can dominate that part in a cell.", "known_error": "These weren't themselves checked against measurements. In 356 oxide cells both constants were a median 2% above those of a method in VASP, whose static constant erred by about 25% against measured oxides. That one was 1.6 to 1.8 times too high for five of nine films with much La or Zr, and only 0.4 to 0.6 of the four highest measured constants, those of Nb₂O₅, SrTa₂O₆, LaLuO₃ and a bismuth borate.", "electronic_dielectric_constant": 3.65, "static_dielectric_constant": 11.3, "mean_born_charges_e": {"Ga": 2.87, "O": -1.97, "Zn": 2.12}}, "run_times": ["r²SCAN+rVV10 relaxation, perturbation theory with a field and Allen–Feldman sums in our DFT code (100 atoms): 756 s on 16 vCPUs (AMD EPYC)."]}